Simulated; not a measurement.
{"formula": "BiCr2TiO8", "space_group": "Cmmm", "property": "orbital make-up of the electronic states", "method": {"name": "r²SCAN+U (U = 1 eV on Cr and 1.4 eV on Ti), with Löwdin's projections of the states", "program": "our DFT code", "known_error": "In our tests on eleven compounds of Cr to Ni, VASP's U, which acts on other orbitals than our DFT code's, gave the d states 1 to 9 points more of the valence edge, in one made the lowest empty state another band's, and moved the d states' centre up by up to 0.4 eV and the anion's p down by up to 0.6 in the five where those were compared, while another choice of orbitals often changes a share by 10 to 60% of itself."}, "notes": ["Our DFT code projects the states on free atoms' orbitals, made orthogonal by Löwdin's method, and our own script averages over energy, so counts and shares are approximate.", "A shell's centre is the mean energy of the middle 80% of its filled states, over all its element's atoms, and its marks are the means around their 10% and 90% points. Its count includes its share of the bonds, so a formally empty shell has one too.", "What a shell has below the lowest energy that is counted, as in the 2s bands of N, O and F, is left out, so its count can be short.", "Energies are from the Fermi level, and states are counted down to −12 eV, or −17 for Bi 6s. A shell may have gaps between its marks, so its centre is a mean and needn't be a level. Weight in a distant band can pull a mark far out, and the centre too.", "The U lowers the filled states of the shell that it acts on and raises the empty ones, so these figures depend on its size.", "Densities of states are of both spins, and are converged to about 5%, except beside narrow peaks and in dips. Those at the Fermi level are averaged over about 0.1 eV, so beside a steep edge they take in its tail.", "The rest of the states lies in shells that aren't named, such as most elements' outer s, or in no orbital, as between the atoms. Most metals' empty p shells aren't projected on, so their neighbours' counts and shares take in part of that weight.", "These states are calculated without spin–orbit coupling, which would split Bi 6p.", "The remaining notes are on the crystal's structure and ground state.", "r²SCAN+U can choose the wrong magnetic order, or give one to a crystal that really has none."], "caution": "The crystal's structure or ground state is in some doubt; see the notes after the results.", "structure": {"cell": {"a": 6.483, "b": 6.516, "c": 6.18}, "sites": [["Bi", "2a", 0, 0, 0], ["Cr", "4l", 0, 0.5, 0.2622], ["Ti", "2d", 0, 0, 0.5], ["O", "4g", 0.3183, 0, 0], ["O", "4h", 0.3083, 0, 0.5], ["O", "8n", 0, 0.2017, 0.2672]], "relaxed_in": "r²SCAN+U (U = 1 eV on Cr and 1.4 eV on Ti)", "starting_structure": "a calculated one from the Alexandria database"}, "values": {"filled_shells": {"Bi 6s": {"electrons_per_atom": 1.0, "centre_eV": -9.94, "lower_mark_eV": -10.3, "upper_mark_eV": -6.5}, "Bi 6p": {"electrons_per_atom": 1.0, "centre_eV": -5.33, "lower_mark_eV": -6.5, "upper_mark_eV": -2.8}, "Cr 3d": {"electrons_per_atom": 4.0, "centre_eV": -2.8, "lower_mark_eV": -5.5, "upper_mark_eV": -0.5}, "Ti 3d": {"electrons_per_atom": 1.8, "centre_eV": -4.16, "lower_mark_eV": -5.9, "upper_mark_eV": -1.7}, "O 2p": {"electrons_per_atom": 4.9, "centre_eV": -3.46, "lower_mark_eV": -5.8, "upper_mark_eV": -1.4}}, "states_at_the_fermi_level_per_eV_per_atom": 0.19, "mean_states_per_eV_per_atom_in_ranges_from_the_fermi_level": {"−1.5 to 0 eV": 0.38, "−0.3 to 0 eV": 0.26, "0 to 0.3 eV": 0.18, "0 to 1.5 eV": 0.12}, "shares_at_the_fermi_level_percent": {"O 2p": 50, "Cr 3d": 44, "Ti 3d": 2, "the rest": 4}, "states_at_the_fermi_level_per_eV_per_atom_of_its_element": {"Bi 6s": 0.006, "Bi 6p": 0.009, "Cr 3d": 0.51, "Ti 3d": 0.056, "O 2p": 0.15}}, "ground_state": {"method": "r²SCAN+U", "program": "our DFT code", "energy_above_hull_meV_per_atom": 112, "magnetic_order": "ferromagnetic"}, "notes_on_the_results": {"notes": ["Within 1.5 eV of the Fermi level the density of states, per eV and atom and averaged over about 0.1 eV, is highest (0.77) at the lower end of that range. Within 1.5 eV of the Fermi level it is lowest (0.041) at +0.60 eV.", "The remaining notes are on the crystal's structure and ground state.", "The electrons with a U may settle in several states, and this is the lowest that a search found in this cell.", "The crystal comes out as a metal with its U, which suits insulators: a U favours moments, and an order of charges or orbitals that would open a gap can be missed."]}, "run_times": {"this_property": ["Our DFT code, r²SCAN+U single point with density of states (12 atoms, 384 k-points, 2,156-point k-mesh for the density of states, spin-polarised): 42 s on 16 vCPUs (AMD EPYC)."]}}